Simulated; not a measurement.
{"formula": "La4GeSbTe2", "space_group": "P2/m", "property": "plasma frequency and Fermi velocity", "method": {"name": "r²SCAN+rVV10", "program": "The DFT code and BoltzTraP2 26.3.1", "known_error": "In our tests on 28 metals, its plasma frequencies missed the measured ones by 13% in the median and were mostly too high, most of all in the magnets Fe and FeSn, at 1.7 and 2.6 times the measured."}, "notes": ["BoltzTraP2 interpolated the bands from 1584 irreducible k-points. The sums over the Fermi surface are at 300 K, without spin–orbit coupling. The plasma frequency is Drude's, unscreened. All electrons are taken to have one mean free path λ, which isn't calculated. Correlations that make electrons heavier are left out."], "structure": {"cell": {"a": 7.888, "b": 4.538, "c": 7.914, "beta": 109.27}, "sites": [["La", "2m", 0.2447, 0, 0.7654], ["La", "2n", 0.2339, 0.5, 0.2294], ["Ge", "1a", 0, 0, 0], ["Sb", "1e", 0.5, 0.5, 0], ["Te", "1f", 0, 0.5, 0.5], ["Te", "1g", 0.5, 0, 0.5]], "relaxed_in": "r²SCAN+rVV10", "starting_structure": "a calculated one from the Alexandria database"}, "values": {"plasma_frequency_eV": 3.05, "rms_fermi_velocity_1e5_m_per_s": 6.34, "resistivity_times_mean_free_path_1e-16_ohm_m2": 33.6, "lowest_plasma_frequency_eV": 2.98, "highest_plasma_frequency_eV": 3.1, "resistivity_times_mean_free_path_along_best_axis_1e-16_ohm_m2": 32.7, "resistivity_times_mean_free_path_along_worst_axis_1e-16_ohm_m2": 35.2}, "ground_state": {"method": "r²SCAN+rVV10", "program": "dft", "energy_above_hull_meV_per_atom": 5, "magnetic_order": "none"}, "notes_on_the_results": {"notes": ["The plasma frequency is 3.10 eV along b, 3.06 at 12° from [101] and 2.98 at 11° from [10−1], with a root mean square of 3.05. On their own k-mesh, these sums have 0.30 states per eV and atom at the Fermi level.", "The resistivity times λ is 32.7 × 10⁻¹⁶ Ω m² along b, 33.1 at 7° from [101] and 35.2 at 7° from [10−1], with a harmonic mean of 33.6."]}, "run_times": {"this_property": ["r²SCAN+rVV10 single point with band energies, 7 runs (8 atoms, 168 k-points): from 14 s (bands at 225 k-points) to 58 s (bands at 1,584 k-points) on 16 vCPUs (AMD EPYC), summing to 3.2 min.", "BoltzTraP2, band interpolation and Boltzmann transport, 4 runs (8 atoms, 2 bands): from 2 s (78 irreducible k-points) to 15 s (1,584 irreducible k-points) on 4 vCPUs (AMD EPYC), summing to 24 s.", "Together these used 54 vCPU-minutes."]}}